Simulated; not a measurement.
{"material": "amorphous SiO₂/largely crystalline HfO₂ with an oxide layer of 75% Ga and 25% Ti", "family": "dipole layers between amorphous silica and largely crystalline hafnia", "design": {"dopant": "Ga", "codopant": "Ti", "share": 25}, "added_cations_1e14_per_cm2": {"Ga": 5.44, "Ti": 1.81}, "method": "Learned potentials made this structure. NEP89 quenched the two films, and PET-MAD relaxed them, and then, with every mass set to 25 u, melted the middle of the stack at 5000 K, held it at 3200 K for 4.5 ps, cooled it to 1400 K in 9 ps and then to 100 K, and relaxed it. r²SCAN at 500 eV (PAW, Γ point, dipole correction) then relaxed it for up to 12 steps, towards 0.12 eV/Å. Atoms tagged 0 stayed where the potentials put them, and those tagged 2 moved as one body. The undoped stacks' and crystalline oxides' values were calculated beforehand in the DFT code, with the same PAW files. A threshold shift is the vacuum step of a blank, which is the same stack with a layer of HfO₂, less this stack's.", "check_against_measurements": "This method missed its check: for six elements, differences between mean shifts were 0.32 V off, where 0.25 was allowed and predicting no change gives 0.44. That supports a large change's direction, and not its size. The other quantities are unchecked. No measured shift was compared for Ga. Measured with Ti alone, in other stacks: about +0.25 V for 1 nm of its oxide (Maeng et al., Applied Physics Letters 96, 082905, 2010).", "limits": "There is no silicon channel, gate metal or fixed charge, and the layer was put at the interface by hand. The potentials have no explicit long-range electrostatics. PET-MAD's energies favour large dipoles more than r²SCAN's do, so it probably exaggerates differences between layers. The slab's free faces can set its gap. The melt's height is fixed by an assumed volume for each oxide, which the added thickness mostly repeats.", "note": "This is one small glass. Its step scatters from glass to glass by 0.6 to 1.2 V, depending on the layer, so only the mean of many is a prediction. A state's shares are as the DFT code divides it among the atoms, and another division would give other shares.", "zero_of_the_shifts": "The blank only adds HfO₂ to HfO₂, which should shift nothing, yet its vacuum step lies 0.26 ± 0.05 V from that of the stack with no layer, for an unknown cause. So the zero of these shifts is unsure by about that much, and those from the blank were mostly more negative than the measured ones.", "threshold_shift_of_all_cells_V": {"mean": 0.077, "standard_error": 0.066, "cells": 128, "mean_from_the_stack_with_no_layer": 0.342}, "r2SCAN": {"vacuum_step_hafnia_less_silica_eV": -1.837, "slab_gap_eV": 3.488, "highest_filled_state_shares": {"O": 0.95, "Si": 0.02, "Hf": 0.0, "Ga": 0.02, "Ti": 0.0}, "lowest_empty_state_shares": {"O": 0.25, "Si": 0.02, "Hf": 0.0, "Ga": 0.01, "Ti": 0.72}, "threshold_shift_V": 0.921, "largest_force_left_eV_per_angstrom": 0.102, "dopants": {"Ga": {"effective_coordination_number": 4.11, "oxygen_bond_angstrom": 1.866, "share_of_its_oxygens_on_Si": 0.55, "share_of_its_oxygens_on_Hf": 0.45}, "Ti": {"effective_coordination_number": 3.57, "oxygen_bond_angstrom": 1.824, "share_of_its_oxygens_on_Si": 0.56, "share_of_its_oxygens_on_Hf": 0.22}}, "Si_O_Si_bridges": 40, "oxygens_on_one_Si": 16, "O_O_bonds": 0}, "structure_from_the_learned_potentials": {"cell_angstrom": [10.5, 10.5, 29.0], "elements": "O O O O O O O O O O Si O O Si O Si O Si Si Si O O Si O Si Si O O O O O O O O O Si Si Si Si O O O O Si Si Si Si O O O O O O Si O Si Si Si O Si Si O O O Si O O O O O O O O O Hf O O Hf O O O O Hf Hf O Hf Hf O O O O O O O Hf Hf Hf O O O Hf O O O O Hf O O O O O Hf Hf O O O O Hf O O O Hf Hf O O Hf Hf O O O Hf O Hf O O Hf Hf O Hf O Hf O O O O O Ga Ga O O Ti Ti O O O O Ga O O Ga O Ga Ga O O", "tags": "111111010110011001101100110001111110100000001100101011010100010101000000212212122222111121121111122112211112221212222211212122112222211111212211111111111111111111111", "positions_angstrom": [[2.748, 8.59, 11.704], [2.416, 9.477, 14.604], [9.646, 10.198, 11.155], [1.436, 0.428, 10.047], [9.945, 5.024, 11.3], [10.329, 6.396, 13.638], [4.453, 9.65, 6.992], [8.093, 3.177, 15.402], [8.537, 1.467, 6.543], [8.359, 6.989, 10.875], [3.006, 7.054, 11.96], [7.376, 3.233, 5.23], [0.946, 4.693, 7.232], [2.415, 3.222, 12.92], [5.876, 0.32, 10.953], [6.876, 3.673, 9.153], [5.668, 2.308, 6.755], [5.446, 0.655, 12.523], [1.353, 2.026, 10.439], [7.638, 4.477, 6.271], [7.577, 4.628, 10.22], [6.994, 2.112, 9.554], [7.037, 1.801, 6.015], [3.736, 7.984, 9.051], [8.321, 4.548, 16.288], [10.441, 10.283, 9.738], [4.227, 7.091, 6.644], [0.634, 2.072, 6.823], [2.06, 8.692, 7.125], [8.41, 10.024, 14.978], [1.08, 4.127, 13.139], [4.084, 6.348, 10.949], [6.018, 2.061, 13.103], [10.441, 2.143, 11.234], [6.406, 6.002, 12.556], [10.15, 5.696, 7.256], [7.096, 7.303, 11.839], [1.544, 3.213, 7.561], [5.978, 0.838, 9.402], [6.539, 0.26, 5.638], [0.088, 8.867, 8.957], [5.784, 6.479, 8.62], [7.687, 3.846, 7.769], [4.573, 2.698, 7.881], [7.148, 9.173, 14.284], [4.936, 7.198, 9.839], [0.469, 8.68, 7.375], [9.09, 5.178, 6.13], [6.0, 7.972, 10.805], [5.279, 3.87, 8.796], [5.97, 10.03, 13.634], [10.352, 9.984, 6.6], [2.462, 2.481, 11.487], [10.036, 0.904, 12.227], [9.738, 0.863, 8.73], [0.448, 5.461, 12.484], [5.798, 6.813, 7.013], [8.886, 5.601, 10.238], [4.536, 1.378, 8.837], [9.944, 0.983, 7.13], [3.575, 8.362, 7.462], [7.634, 8.231, 13.06], [6.461, 5.6, 6.184], [2.765, 1.045, 16.445], [6.073, 9.755, 6.855], [3.861, 0.593, 12.602], [9.519, 5.755, 8.749], [6.605, 8.215, 6.703], [3.15, 3.108, 7.22], [6.627, 10.364, 8.27], [1.504, 2.949, 9.149], [10.481, 7.232, 6.858], [4.666, 1.346, 21.953], [7.184, 5.643, 16.035], [1.164, 8.068, 23.342], [1.162, 9.321, 21.759], [4.586, 0.022, 18.191], [6.413, 5.483, 22.242], [1.154, 10.477, 18.234], [1.166, 6.596, 21.954], [6.412, 4.108, 23.712], [8.16, 9.323, 21.759], [9.914, 5.485, 22.242], [4.666, 2.816, 23.344], [4.703, 5.364, 17.92], [1.188, 3.927, 19.637], [10.033, 1.31, 18.342], [4.564, 2.605, 18.038], [8.164, 6.599, 21.952], [5.375, 4.306, 14.782], [10.418, 1.223, 16.036], [1.167, 4.07, 21.762], [5.543, 7.694, 18.97], [6.522, 10.203, 19.94], [2.967, 6.401, 17.979], [1.165, 9.189, 19.682], [2.896, 1.373, 18.456], [2.916, 1.668, 23.77], [2.914, 4.109, 23.72], [2.004, 6.66, 15.972], [8.051, 3.604, 19.726], [9.909, 1.67, 23.769], [2.916, 6.92, 23.77], [2.992, 5.338, 19.965], [9.961, 2.7, 19.89], [6.068, 6.864, 17.205], [1.132, 5.525, 18.221], [6.413, 9.36, 23.718], [8.164, 1.351, 21.944], [4.664, 6.598, 21.951], [1.18, 2.571, 18.105], [9.912, 0.234, 22.243], [4.725, 4.023, 19.591], [6.413, 6.917, 23.769], [9.914, 6.919, 23.768], [4.67, 9.322, 21.757], [4.661, 4.071, 21.761], [2.914, 0.234, 22.242], [2.877, 10.474, 20.152], [9.812, 5.249, 20.07], [1.163, 1.346, 21.959], [4.612, 9.211, 19.648], [4.666, 8.067, 23.342], [9.832, 10.45, 20.088], [2.914, 9.36, 23.711], [8.164, 2.818, 23.338], [6.167, 1.359, 18.106], [6.464, 5.076, 20.139], [8.164, 4.075, 21.756], [6.418, 1.666, 23.767], [8.163, 8.068, 23.343], [9.912, 4.111, 23.714], [6.416, 0.231, 22.242], [2.914, 2.808, 19.936], [10.092, 7.919, 19.483], [9.692, 6.256, 18.281], [8.276, 9.085, 19.581], [8.146, 2.063, 18.22], [1.164, 2.819, 23.346], [4.284, 7.529, 16.508], [2.915, 5.481, 22.247], [9.909, 9.361, 23.714], [10.027, 7.715, 16.56], [8.596, 10.083, 17.862], [9.846, 5.115, 16.223], [8.929, 1.453, 13.225], [8.582, 8.825, 16.515], [8.898, 1.421, 15.025], [2.766, 8.068, 19.08], [6.288, 2.578, 19.822], [1.671, 0.87, 15.173], [4.942, 5.286, 13.409], [6.311, 1.431, 16.135], [6.865, 8.331, 15.704], [0.834, 0.352, 13.093], [7.935, 7.527, 18.149], [6.15, 2.643, 14.82], [3.691, 6.882, 13.528], [8.318, 4.627, 17.977], [0.262, 6.488, 15.37], [2.364, 2.263, 14.215], [2.47, 10.0, 12.748], [3.134, 7.872, 15.117], [3.702, 4.197, 12.758], [1.652, 6.247, 11.763]]}, "structure_after_r2SCAN": {"cell_angstrom": [10.5, 10.5, 29.0], "elements": "O O O O O O O O O O Si O O Si O Si O Si Si Si O O Si O Si Si O O O O O O O O O Si Si Si Si O O O O Si Si Si Si O O O O O O Si O Si Si Si O Si Si O O O Si O O O O O O O O O Hf O O Hf O O O O Hf Hf O Hf Hf O O O O O O O Hf Hf Hf O O O Hf O O O O Hf O O O O O Hf Hf O O O O Hf O O O Hf Hf O O Hf Hf O O O Hf O Hf O O Hf Hf O Hf O Hf O O O O O Ga Ga O O Ti Ti O O O O Ga O O Ga O Ga Ga O O", "tags": "111111010110011001101100110001111110100000001100101011010100010101000000212212122222111121121111122112211112221212222211212122112222211111212211111111111111111111111", "positions_angstrom": [[2.623, 8.448, 11.567], [2.334, 9.338, 14.415], [9.616, 10.184, 11.132], [1.424, 0.414, 10.063], [9.905, 4.981, 11.262], [10.463, 6.549, 13.408], [4.453, 9.65, 6.992], [8.201, 3.298, 15.064], [8.537, 1.467, 6.543], [8.334, 6.988, 10.792], [3.009, 6.936, 11.827], [7.376, 3.233, 5.23], [0.946, 4.693, 7.232], [2.352, 3.231, 12.9], [5.861, 0.268, 10.915], [6.876, 3.673, 9.153], [5.668, 2.308, 6.755], [5.41, 0.608, 12.462], [1.33, 2.02, 10.433], [7.638, 4.477, 6.271], [7.564, 4.621, 10.219], [6.99, 2.112, 9.56], [7.037, 1.801, 6.015], [3.736, 7.984, 9.051], [8.471, 4.633, 15.922], [10.427, 10.275, 9.732], [4.227, 7.091, 6.644], [0.634, 2.072, 6.823], [2.06, 8.692, 7.125], [8.62, 9.809, 14.7], [1.025, 4.142, 13.135], [4.112, 6.245, 10.847], [5.903, 2.066, 12.975], [10.415, 2.134, 11.223], [6.406, 5.884, 12.419], [10.15, 5.696, 7.256], [7.06, 7.227, 11.755], [1.544, 3.213, 7.561], [5.978, 0.838, 9.402], [6.539, 0.26, 5.638], [0.088, 8.867, 8.957], [5.784, 6.479, 8.62], [7.687, 3.846, 7.769], [4.573, 2.698, 7.881], [7.21, 9.128, 14.155], [4.928, 7.183, 9.808], [0.469, 8.68, 7.375], [9.09, 5.178, 6.13], [5.952, 7.965, 10.801], [5.279, 3.87, 8.796], [6.052, 10.036, 13.551], [10.352, 9.984, 6.6], [2.44, 2.465, 11.486], [9.987, 0.889, 12.203], [9.738, 0.863, 8.73], [0.472, 5.445, 12.357], [5.798, 6.813, 7.013], [8.865, 5.588, 10.209], [4.536, 1.378, 8.837], [9.944, 0.983, 7.13], [3.575, 8.362, 7.462], [7.59, 8.094, 12.996], [6.461, 5.6, 6.184], [2.991, 0.815, 16.07], [6.073, 9.755, 6.855], [3.833, 0.44, 12.563], [9.519, 5.755, 8.749], [6.605, 8.215, 6.703], [3.15, 3.108, 7.22], [6.627, 10.364, 8.27], [1.504, 2.949, 9.149], [10.481, 7.232, 6.858], [4.894, 1.22, 21.569], [7.416, 5.79, 15.615], [1.392, 7.941, 22.958], [1.39, 9.195, 21.375], [4.876, -0.118, 17.792], [6.641, 5.357, 21.858], [1.351, 10.33, 17.829], [1.394, 6.47, 21.571], [6.64, 3.982, 23.328], [8.388, 9.197, 21.376], [10.142, 5.358, 21.858], [4.894, 2.69, 22.96], [4.916, 5.257, 17.585], [1.446, 3.785, 19.254], [10.264, 1.204, 18.008], [4.904, 2.435, 17.601], [8.392, 6.472, 21.568], [5.446, 4.26, 14.729], [10.421, 1.138, 15.83], [1.395, 3.944, 21.378], [5.852, 7.604, 18.734], [6.74, 10.162, 19.598], [3.16, 6.268, 17.661], [1.382, 9.077, 19.295], [3.182, 1.233, 18.014], [3.144, 1.542, 23.386], [3.142, 3.983, 23.337], [2.18, 6.567, 15.741], [8.301, 3.543, 19.336], [10.137, 1.543, 23.386], [3.144, 6.793, 23.386], [3.223, 5.207, 19.616], [10.213, 2.612, 19.528], [6.256, 6.79, 16.925], [1.333, 5.39, 17.912], [6.641, 9.233, 23.334], [8.392, 1.225, 21.56], [4.892, 6.472, 21.567], [1.439, 2.427, 17.735], [10.14, 0.107, 21.859], [4.976, 3.879, 19.194], [6.641, 6.791, 23.385], [10.142, 6.793, 23.384], [4.898, 9.196, 21.373], [4.889, 3.945, 21.377], [3.142, 0.107, 21.858], [3.096, 10.378, 19.746], [9.986, 5.13, 19.704], [1.391, 1.22, 21.575], [4.822, 9.104, 19.276], [4.894, 7.941, 22.958], [10.06, 10.334, 19.721], [3.142, 9.234, 23.327], [8.392, 2.691, 22.954], [6.507, 1.189, 17.824], [6.688, 4.961, 19.767], [8.392, 3.949, 21.372], [6.646, 1.54, 23.383], [8.391, 7.942, 22.959], [10.14, 3.985, 23.33], [6.644, 0.105, 21.858], [3.202, 2.69, 19.496], [10.3, 7.816, 19.17], [9.899, 6.168, 17.958], [8.476, 8.96, 19.252], [8.411, 2.043, 17.858], [1.392, 2.693, 22.963], [4.442, 7.459, 16.277], [3.143, 5.355, 21.863], [10.137, 9.234, 23.331], [10.271, 7.718, 16.339], [8.669, 10.034, 17.564], [10.022, 5.133, 15.932], [8.86, 1.399, 13.187], [8.753, 8.718, 16.25], [8.745, 1.278, 15.0], [3.0, 7.953, 18.742], [6.546, 2.454, 19.462], [1.662, 0.768, 14.983], [4.971, 5.216, 13.339], [6.903, 1.283, 15.751], [6.903, 8.385, 15.613], [0.828, 0.326, 13.017], [8.162, 7.428, 17.839], [6.366, 2.675, 14.606], [3.749, 6.84, 13.368], [8.406, 4.644, 17.607], [0.453, 6.514, 15.115], [2.284, 2.261, 14.171], [2.401, 9.891, 12.571], [3.251, 7.859, 14.927], [3.652, 4.186, 12.768], [1.732, 6.029, 11.557]]}, "run_times": ["melt and quench of 2 cells with the learned potential PET-MAD, 64 runs (165 atoms): 2,139 to 5,651 s each on 4 vCPUs (AMD EPYC, Intel Xeon).", "r²SCAN relaxation, 128 runs (165 atoms): 107 to 778 s each on 16 vCPUs (AMD EPYC, Intel Xeon).", "HSE06 single point, 4 runs (165 atoms): 545 to 797 s each on 16 vCPUs (AMD EPYC)."]}